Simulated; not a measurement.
{"formula": "Li2TlYBr6", "space_group": "R3", "property": "relaxed structure and formation energy", "method": {"name": "r²SCAN+rVV10", "program": "our DFT code"}, "notes": ["A learned potential took the relaxation's first steps, and DFT finished it. No distortion of lower symmetry was looked for, except any that an order of spins or orbitals brings, so the crystal may be unstable against one.", "The values with spin–orbit coupling rest on a further run, with no atom moved. All the others leave it out. In our tests on six compounds, our DFT code and VASP differed by 0.01 eV per atom on average in the coupling's effect on the formation energy.", "The hull is built from a list of measured and predicted phases of these elements, in the same method. Most of those were relaxed by a learned potential and then loosely by DFT, which in a few left the potential's cell as it was.", "In our tests the cohesive energies of 22 transition metals missed by 0.4 eV per atom on average, and a compound carries its elements' errors in proportion.", "Without spin–orbit coupling, which lowers free atoms of Tl, Pb, Bi and Po, the cohesive energy is too high.", "A label such as Li1 counts that element's sites, in the structure's order.", "The formation energy is relative to bcc Li, hcp Tl, hcp Y (ferromagnetic in r²SCAN+rVV10, unlike the real metal; the moments lower that metal by about 40 meV per Y atom) and solid Br₂.", "Our list of phases has no other structure of this formula, so none was compared.", "The gap of a halide in r²SCAN+rVV10 is typically 25 to 35% too narrow, by our tests.", "With spin–orbit coupling a gap in r²SCAN+rVV10 is usually too narrow, so it needn't be nearer the real one than the gap without."], "values": {"formation_energy_eV_per_atom": -1.712, "energy_above_hull_meV_per_atom": 43, "cohesive_energy_eV_per_atom": 3.59, "band_gap_eV": 4.03, "gap_is_direct": false, "least_direct_gap_eV": 4.1, "density_g_per_cm3": 4.54, "volume_Å3_per_atom": 28.77, "magnetic_order": "none", "formation_energy_with_spin_orbit_eV_per_atom": -1.691, "band_gap_with_spin_orbit_eV": 3.75, "least_direct_gap_with_spin_orbit_eV": 3.83, "dimensions_of_bonding": 3, "is_polar": true, "nearest_neighbours_Å": {"Li–Br": 2.67, "Y–Br": 2.8, "Tl–Br": 3.16}, "neighbours": {"Li1": "6 Br (3 at 2.67 and 3 at 2.85 Å) [LiBr₆ octahedron, angles 82 to 98°]", "Li2": "6 Br (3 at 2.72 and 3 at 2.85 Å) [LiBr₆ octahedron, angles 80 to 99°]", "Tl": "6 Br (3 at 3.16 and 3 at 3.40 Å) [TlBr₆ octahedron, angles 74 to 113°]", "Y": "6 Br (3 at 2.80 and 3 at 2.81 Å) [YBr₆ octahedron, angles 81 to 100°]", "Br1": "2 Li at 2.67 and 2.85 Å, 1 Y at 2.80 Å and 1 Tl at 3.16 Å", "Br2": "2 Li at 2.72 and 2.85 Å, 1 Y at 2.81 Å and 1 Tl at 3.40 Å"}, "shortest_distances_of_other_pairs_Å": {"Li–Y": 3.75}, "lowest_mixture_of_other_formulas": [{"formula": "LiBr", "space_group": "Fm-3m", "share_of_atoms": 0.4, "formation_energy_eV_per_atom": -1.736, "structure_is_from": "the Materials Project"}, {"formula": "Tl2YBr5", "space_group": "Pnma", "share_of_atoms": 0.4, "formation_energy_eV_per_atom": -1.586, "structure_is_by_analogy": true}, {"formula": "YBr3", "space_group": "C2/m", "share_of_atoms": 0.2, "formation_energy_eV_per_atom": -2.13, "structure_is_from": "the Materials Project"}], "energy_above_that_mixture_meV_per_atom": 43}, "structure": {"cell": {"a": 7.167, "c": 19.406}, "sites": [["Li", "3a", 0, 0, 0], ["Li", "3a", 0, 0, 0.4882], ["Tl", "3a", 0, 0, 0.2087], ["Y", "3a", 0, 0, 0.6814], ["Br", "9b", 0.0043, 0.5783, 0.2531], ["Br", "9b", 0.0141, 0.3359, 0.0823]], "relaxed_in": "r²SCAN+rVV10", "before_relaxation": {"source": "a calculated one from the Alexandria database", "space_group": "R3", "cell": {"a": 7.299, "c": 20.013}, "sites": [["Li", "3a", 0, 0, 0], ["Li", "3a", 0, 0, 0.4909], ["Tl", "3a", 0, 0, 0.2058], ["Y", "3a", 0, 0, 0.6852], ["Br", "9b", 0.0084, 0.5873, 0.2597], ["Br", "9b", 0.0088, 0.3386, 0.0861]]}}, "notes_on_the_results": {"notes": ["Through its 6 Br, Li1 shares a face with 1 Tl, edges with 3 Y, and corners with 6 Li (Li–Br–Li 133 to 156°) and 3 Tl. Through its 6 Br, Li2 shares a face with 1 Y, edges with 3 Tl, and corners with 6 Li (Li–Br–Li 133 to 156°) and 3 Y. Through its 6 Br, Tl shares a face with 1 Li, edges with 3 Li, and corners with 3 Li and 6 Y. Through its 6 Br, Y shares a face with 1 Li, edges with 3 Li, and corners with 3 Li and 6 Tl.", "No moments survive from a start with parallel spins.", "The band gap is indirect, from a point near k = (0.09, 0.06, 1.42) to a point near k = (0.35, 0.31, 0.3). The least direct gap lies at a point near k = (0.05, 0.16, 0.98). Here k is in the reciprocal axes of the conventional cell."], "on_the_method": {"known_error": "On compounds with a large volume per atom in our tests, it missed measured formation enthalpies by 0.06 eV per atom and volumes by 1.7% on average. Its competing phases and elements may have used any of our builds. Put on one zero, their energies agreed within 0.13 meV per atom in nine of ten, but about one magnetic run in fifty ended in another state."}}, "run_times": {"relaxation_and_ground_state": ["The learned potential PET-MAD, first guess at the structure, which DFT may not use (10 atoms): 12 s on 4 vCPUs (Intel Xeon).", "Our DFT code, r²SCAN+rVV10 single point, 2 runs (10 atoms): 6 s (25 k-points) and 12 s (50 k-points, spin-polarised) on 4 vCPUs (Intel Xeon).", "Our DFT code, r²SCAN+rVV10 relaxation, 2 runs (10 atoms): 10 s (50 k-points, 8 steps) and 11 s (162 k-points, 2 steps) on 16 vCPUs (Intel Xeon).", "Our DFT code, r²SCAN+rVV10 single point with band energies, 3 runs (10 atoms, 50 k-points): from 5 s (bands at 45 k-points) to 9 s (bands at 42 k-points) on 16 vCPUs (Intel Xeon), summing to 20 s.", "Our DFT code, r²SCAN+rVV10+SOC single point with band energies, 2 runs (10 atoms, 25 k-points): 4 s (with a search for the band edges over many further k-points) and 5 s (bands at 13 k-points) on 16 vCPUs (AMD EPYC).", "Together these used 15 vCPU-minutes."]}}